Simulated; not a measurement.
{"material": "amorphous SiO₂/largely crystalline HfO₂ with an oxide layer of 50% Lu and 50% Yb", "family": "dipole layers between amorphous silica and largely crystalline hafnia", "design": {"dopant": "Lu", "codopant": "Yb", "share": 50}, "added_cations_1e14_per_cm2": {"Lu": 3.63, "Yb": 3.63}, "method": "Learned potentials made this structure. NEP89 quenched the two films, and PET-MAD relaxed them, and then, with every mass set to 25 u, melted the middle of the stack at 5000 K, held it at 3200 K for 4.5 ps, cooled it to 1400 K in 9 ps and then to 100 K, and relaxed it. r²SCAN in VASP at 420 eV (PAW, Γ point, dipole correction) then relaxed it for up to 12 steps, towards 0.12 eV/Å. Atoms tagged 0 stayed where the potentials put them, and those tagged 2 moved as one body. A threshold shift is the vacuum step of a blank, which is the same stack with a layer of HfO₂, less this stack's. The learned potential is poor for open 4f shells, so it melted Lu in place of Yb, and only the DFT relaxation tells the two apart. There Yb is trivalent, with its 4f electrons held in the core, so their levels are left out of the gap. Our DFT code has no PAW file of Eu, Gd or Yb with 4f in the core, so VASP calculated these cells. The undoped ones are our DFT code's.", "check_against_measurements": "This method missed its check: for six elements, differences between mean shifts were 0.32 V off, where 0.25 was allowed and predicting no change gives 0.44. That supports a large change's direction, and not its size. The other quantities are unchecked. No measured shift was compared for Lu. No measured shift was compared for Yb.", "limits": "There is no silicon channel, gate metal or fixed charge, and the layer was put at the interface by hand. The potentials have no explicit long-range electrostatics. PET-MAD's energies favour large dipoles more than r²SCAN's do, so it probably exaggerates differences between layers. The slab's free faces can set its gap. The melt's height is fixed by an assumed volume for each oxide, which the added thickness mostly repeats.", "note": "This is one small glass. Its step scatters from glass to glass by 0.6 to 1.2 V, depending on the layer, so only the mean of many is a prediction. A state's shares are of its weight inside VASP's PAW spheres, and another division would give other shares.", "zero_of_the_shifts": "The blank only adds HfO₂ to HfO₂, which should shift nothing, yet its vacuum step lies 0.26 ± 0.05 V from that of the stack with no layer, for an unknown cause. So the zero of these shifts is unsure by about that much, and those from the blank were mostly more negative than the measured ones.", "threshold_shift_of_all_cells_V": {"mean": -0.288, "standard_error": 0.083, "cells": 128, "mean_from_the_stack_with_no_layer": -0.023}, "r2SCAN": {"vacuum_step_hafnia_less_silica_eV": -1.653, "slab_gap_eV": 3.931, "highest_filled_state_shares": {"O": 0.92, "Si": 0.0, "Hf": 0.0, "Lu": 0.04, "Yb": 0.04}, "lowest_empty_state_shares": {"O": 0.14, "Si": 0.0, "Hf": 0.85, "Lu": 0.0, "Yb": 0.01}, "threshold_shift_V": 0.108, "largest_force_left_eV_per_angstrom": 0.394, "dopants": {"Lu": {"effective_coordination_number": 4.7, "oxygen_bond_angstrom": 2.143, "share_of_its_oxygens_on_Si": 0.63, "share_of_its_oxygens_on_Hf": 0.42}, "Yb": {"effective_coordination_number": 4.57, "oxygen_bond_angstrom": 2.164, "share_of_its_oxygens_on_Si": 0.5, "share_of_its_oxygens_on_Hf": 0.61}}, "Si_O_Si_bridges": 38, "oxygens_on_one_Si": 20, "O_O_bonds": 0}, "structure_from_the_learned_potentials": {"cell_angstrom": [10.5, 10.5, 29.0], "elements": "O Si Si Si O O O Si O O O O O O O Si O O Si Si O O Si O O Si O O Si O Si O Si O Si O O O Si O O O O O Si Si O O O Si O O O O Si O O Si O O O O O Si O Si O Si Si Si O O O O O Hf O Hf O O Hf Hf Hf Hf Hf O O O Hf O O O O Hf O Hf O O O O O O O O O O O O O Hf O Hf Hf O Hf Hf O O O O Hf Hf O O O Hf O O Hf O Hf Hf Hf O O O Hf O O O O Hf O O O Lu Yb O O Lu O O Yb O O Yb Yb O O O O Lu Lu O", "tags": "11101010011010101100010010001110100001111110111101101010100001010011101011112111111121212122222122121222122212212221111121112221112222112212212111111111111111111111", "positions_angstrom": [[3.266, 6.532, 10.874], [0.573, 8.874, 11.856], [2.178, 5.394, 11.212], [6.634, 8.382, 7.442], [4.444, 9.612, 15.656], [3.826, 2.789, 8.757], [4.171, 9.779, 9.85], [9.465, 2.589, 8.21], [0.504, 2.255, 7.746], [9.436, 8.209, 14.889], [10.409, 7.89, 10.783], [0.215, 10.23, 7.703], [0.894, 8.033, 13.237], [9.564, 5.928, 6.022], [5.293, 3.0, 11.112], [0.152, 10.073, 6.068], [1.848, 5.337, 12.784], [7.683, 1.434, 11.996], [8.408, 1.641, 5.773], [4.251, 2.934, 7.217], [5.741, 6.997, 7.444], [6.29, 0.255, 14.187], [5.97, 5.375, 7.365], [7.142, 5.053, 6.301], [8.688, 5.909, 10.034], [5.689, 0.572, 6.035], [8.088, 7.968, 6.899], [10.138, 7.206, 8.333], [10.466, 1.104, 15.026], [0.797, 10.183, 14.654], [7.277, 5.096, 10.192], [8.391, 1.663, 7.408], [3.837, 2.812, 10.404], [6.766, 9.087, 8.884], [2.854, 0.858, 6.081], [1.548, 0.157, 5.409], [4.211, 0.313, 5.365], [1.439, 0.592, 9.882], [10.151, 6.58, 9.834], [10.434, 2.006, 13.713], [6.373, 5.913, 11.207], [6.147, 9.24, 11.409], [0.834, 5.549, 10.235], [4.683, 4.481, 6.918], [0.473, 8.581, 14.687], [5.547, 0.352, 15.561], [7.654, 3.566, 10.66], [9.548, 2.15, 9.747], [3.076, 2.492, 6.156], [8.257, 7.125, 14.649], [1.436, 8.201, 15.929], [6.43, 4.784, 8.801], [9.898, 10.015, 12.119], [9.149, 4.119, 7.813], [2.847, 10.496, 10.549], [2.651, 0.53, 7.691], [8.519, 5.61, 14.234], [9.586, 7.378, 6.799], [9.504, 0.503, 5.374], [8.792, 3.213, 5.374], [6.974, 1.133, 5.184], [6.319, 0.999, 9.902], [6.045, 9.573, 6.529], [6.73, 2.247, 10.918], [5.433, 1.809, 7.072], [8.686, 4.574, 6.319], [1.064, 1.568, 16.192], [5.847, 9.943, 9.963], [4.461, 3.342, 16.006], [1.196, 0.878, 8.325], [5.842, 3.833, 15.308], [10.424, 8.464, 5.902], [8.27, 2.769, 20.253], [10.277, 5.335, 18.285], [1.231, 2.92, 20.204], [8.251, 6.64, 18.442], [10.011, 1.358, 22.0], [3.214, 3.966, 19.478], [1.203, 8.006, 20.011], [8.226, 5.293, 19.963], [7.598, 4.599, 15.803], [9.825, 3.956, 19.759], [10.065, 9.242, 19.625], [6.504, 9.153, 19.729], [6.511, 5.138, 23.389], [1.255, 5.75, 16.123], [4.762, 9.09, 23.754], [2.076, 3.2, 17.99], [4.762, 7.722, 22.283], [4.585, 7.969, 20.161], [3.006, 3.887, 21.803], [6.511, 6.605, 21.994], [10.014, 3.887, 21.806], [10.01, 5.136, 23.392], [3.009, 1.358, 21.998], [8.442, 1.107, 17.559], [4.758, 3.84, 23.754], [1.263, 9.086, 23.755], [2.098, 9.445, 11.54], [10.01, 6.606, 21.999], [4.786, 2.673, 20.077], [1.263, 3.839, 23.766], [1.26, 1.029, 23.816], [8.261, 1.032, 23.814], [2.906, 0.496, 18.153], [8.257, 6.284, 23.813], [6.518, 3.885, 21.806], [4.762, 1.03, 23.808], [7.543, 6.853, 16.119], [4.761, 2.471, 22.282], [6.518, 9.134, 21.8], [1.13, 1.48, 18.622], [1.26, 7.721, 22.28], [1.26, 6.283, 23.813], [8.261, 7.723, 22.281], [1.192, 6.898, 17.754], [6.405, 7.68, 18.335], [9.881, 7.867, 18.038], [9.892, 2.554, 18.256], [1.25, 0.062, 20.093], [10.011, 10.383, 23.386], [2.982, 9.459, 19.723], [10.29, 0.028, 18.036], [3.422, 1.383, 11.114], [3.012, 6.607, 21.998], [6.513, 10.386, 23.385], [10.013, 9.135, 21.799], [8.025, 10.331, 19.135], [6.643, 3.911, 19.534], [8.322, 7.965, 20.133], [1.26, 2.474, 22.29], [8.263, 2.475, 22.287], [3.01, 10.382, 23.385], [8.266, 3.841, 23.764], [3.136, 3.839, 15.28], [4.987, 5.201, 19.614], [3.01, 5.135, 23.39], [6.514, 1.357, 21.995], [2.599, 5.795, 18.826], [4.762, 6.283, 23.816], [8.264, 9.089, 23.756], [4.446, 6.746, 18.469], [3.01, 9.134, 21.798], [4.356, 6.454, 16.504], [4.513, 3.527, 17.635], [9.822, 1.645, 11.715], [0.623, 3.784, 16.513], [4.38, 7.018, 13.752], [6.956, 2.393, 18.165], [7.584, 9.896, 12.854], [4.918, 10.365, 19.634], [4.525, 1.626, 15.911], [4.97, 7.251, 11.75], [7.206, 4.98, 17.766], [2.766, 3.906, 10.825], [5.474, 7.727, 15.34], [2.465, 10.077, 16.3], [7.151, 7.946, 13.787], [9.036, 0.674, 15.657], [2.907, 8.322, 18.017], [9.067, 3.414, 16.005], [5.047, 1.452, 18.24], [2.779, 5.786, 14.557], [6.485, 0.226, 16.885]]}, "structure_after_r2SCAN": {"cell_angstrom": [10.5, 10.5, 29.0], "elements": "O Si Si Si O O O Si O O O O O O O Si O O Si Si O O Si O O Si O O Si O Si O Si O Si O O O Si O O O O O Si Si O O O Si O O O O Si O O Si O O O O O Si O Si O Si Si Si O O O O O Hf O Hf O O Hf Hf Hf Hf Hf O O O Hf O O O O Hf O Hf O O O O O O O O O O O O O Hf O Hf Hf O Hf Hf O O O O Hf Hf O O O Hf O O Hf O Hf Hf Hf O O O Hf O O O O Hf O O O Lu Yb O O Lu O O Yb O O Yb Yb O O O O Lu Lu O", "tags": "11101010011010101100010010001110100001111110111101101010100001010011101011112111111121212122222122121222122212212221111121112221112222112212212111111111111111111111", "positions_angstrom": [[3.259, 6.559, 10.851], [0.553, 8.905, 11.826], [2.157, 5.427, 11.165], [6.634, 8.382, 7.442], [4.187, 9.713, 15.557], [3.826, 2.789, 8.757], [4.19, 9.789, 9.88], [9.465, 2.589, 8.21], [0.504, 2.255, 7.746], [9.233, 8.262, 14.686], [10.413, 7.89, 10.776], [0.215, 10.23, 7.703], [0.851, 8.083, 13.235], [9.564, 5.928, 6.022], [5.277, 3.013, 11.114], [0.152, 10.073, 6.068], [1.743, 5.413, 12.719], [7.656, 1.448, 11.993], [8.408, 1.641, 5.773], [4.251, 2.934, 7.217], [5.741, 6.997, 7.444], [5.978, 0.375, 14.017], [5.97, 5.375, 7.365], [7.142, 5.053, 6.301], [8.669, 5.933, 10.044], [5.689, 0.572, 6.035], [8.088, 7.968, 6.899], [10.138, 7.206, 8.333], [10.229, 1.165, 14.948], [0.587, 10.263, 14.597], [7.254, 5.128, 10.198], [8.391, 1.663, 7.408], [3.822, 2.833, 10.402], [6.766, 9.087, 8.884], [2.854, 0.858, 6.081], [1.548, 0.157, 5.409], [4.211, 0.313, 5.365], [1.44, 0.592, 9.878], [10.136, 6.585, 9.824], [10.264, 2.124, 13.679], [6.332, 5.968, 11.186], [6.193, 9.3, 11.415], [0.825, 5.551, 10.177], [4.683, 4.481, 6.918], [0.276, 8.658, 14.614], [5.253, 0.478, 15.404], [7.633, 3.603, 10.69], [9.507, 2.16, 9.742], [3.076, 2.492, 6.156], [8.034, 7.173, 14.554], [1.174, 8.31, 15.904], [6.43, 4.784, 8.801], [9.89, 10.054, 12.087], [9.149, 4.119, 7.813], [2.85, 10.512, 10.555], [2.651, 0.53, 7.691], [8.266, 5.648, 14.155], [9.586, 7.378, 6.799], [9.504, 0.503, 5.374], [8.792, 3.213, 5.374], [6.974, 1.133, 5.184], [6.325, 1.031, 9.877], [6.045, 9.573, 6.529], [6.716, 2.274, 10.908], [5.433, 1.809, 7.072], [8.686, 4.574, 6.319], [0.778, 1.659, 16.132], [5.874, 9.97, 9.962], [4.123, 3.435, 15.872], [1.196, 0.878, 8.325], [5.522, 3.945, 15.219], [10.424, 8.464, 5.902], [7.989, 2.93, 20.102], [9.942, 5.498, 18.131], [0.943, 3.059, 20.051], [7.975, 6.768, 18.292], [9.718, 1.531, 21.828], [2.912, 4.097, 19.293], [0.901, 8.149, 19.858], [7.928, 5.437, 19.809], [7.293, 4.654, 15.704], [9.532, 4.103, 19.596], [9.766, 9.395, 19.462], [6.231, 9.295, 19.558], [6.218, 5.31, 23.217], [0.96, 5.87, 16.009], [4.469, 9.262, 23.581], [1.702, 3.402, 17.834], [4.469, 7.894, 22.111], [4.311, 8.124, 20.02], [2.713, 4.059, 21.631], [6.217, 6.777, 21.822], [9.721, 4.059, 21.634], [9.717, 5.308, 23.22], [2.715, 1.53, 21.826], [8.154, 1.279, 17.393], [4.464, 4.012, 23.582], [0.97, 9.258, 23.583], [2.093, 9.462, 11.547], [9.716, 6.778, 21.827], [4.486, 2.813, 19.922], [0.969, 4.011, 23.594], [0.966, 1.201, 23.644], [7.967, 1.205, 23.642], [2.641, 0.689, 18.048], [7.964, 6.456, 23.64], [6.224, 4.057, 21.634], [4.468, 1.203, 23.636], [7.381, 6.929, 16.052], [4.468, 2.644, 22.11], [6.225, 9.307, 21.628], [0.825, 1.634, 18.471], [0.967, 7.893, 22.108], [0.966, 6.455, 23.641], [7.968, 7.895, 22.109], [0.888, 7.012, 17.652], [6.097, 7.824, 18.149], [9.593, 8.015, 17.906], [9.594, 2.692, 18.131], [0.952, 0.196, 19.926], [9.717, 10.555, 23.214], [2.704, 9.643, 19.584], [9.972, 0.191, 17.903], [3.401, 1.407, 11.121], [2.719, 6.779, 21.826], [6.22, 10.558, 23.213], [9.72, 9.307, 21.627], [7.716, 10.484, 18.966], [6.354, 4.056, 19.39], [8.017, 8.115, 19.968], [0.967, 2.646, 22.117], [7.969, 2.648, 22.115], [2.716, 10.554, 23.213], [7.972, 4.013, 23.592], [2.807, 3.974, 15.166], [4.689, 5.325, 19.43], [2.716, 5.307, 23.218], [6.221, 1.529, 21.823], [2.307, 5.944, 18.714], [4.469, 6.455, 23.644], [7.971, 9.261, 23.584], [4.139, 6.9, 18.368], [2.717, 9.306, 21.626], [4.044, 6.586, 16.411], [4.155, 3.591, 17.503], [9.773, 1.657, 11.68], [0.329, 3.894, 16.315], [4.212, 7.12, 13.729], [6.661, 2.525, 18.045], [7.48, 10.002, 12.95], [4.647, 10.497, 19.468], [4.2, 1.724, 15.755], [4.942, 7.322, 11.767], [6.904, 5.099, 17.634], [2.757, 3.931, 10.826], [5.267, 7.842, 15.326], [2.236, 10.184, 16.253], [6.909, 8.029, 13.758], [8.769, 0.703, 15.482], [2.638, 8.5, 17.905], [8.699, 3.406, 15.939], [4.779, 1.58, 18.11], [2.557, 5.953, 14.502], [6.217, 0.396, 16.712]]}, "run_times": ["melt and quench of 2 cells with the learned potential PET-MAD, 64 runs (164 atoms): 2,031 to 5,452 s each on 4 vCPUs (AMD EPYC, Intel Xeon).", "r²SCAN relaxation in VASP, 128 runs (164 atoms): 2,058 to 8,592 s each on 16 vCPUs (AMD EPYC, Intel Xeon).", "HSE06 single point in VASP, 4 runs (164 atoms): 1,301 to 2,022 s each on 16 vCPUs (AMD EPYC, Intel Xeon)."]}